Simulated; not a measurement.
{"formula": "Cd", "space_group": "P6_3/mmc", "property": "the elastic constants, and the bulk, shear and Young's moduli", "method": {"name": "small strains, starting from the crystal as relaxed in SCAN", "program": "VASP 6.6.1", "run_in": "SCAN", "as_run": ["VASP strained the relaxed crystal, in SCAN."], "by_quantity": ["bulk modulus: SCAN, Hill's mean"], "in_general": "The cell is strained slightly along each independent direction, its atoms are relaxed, and the elastic constants are read from the stresses, in the ground state's own method and magnetic order. The moduli are Hill's means for a dense polycrystal at 0 K. They say how a perfect crystal gives at first, and nothing of when it yields or breaks. Our DFT code, VASP or ABINIT gives the forces and stresses, and our own scripts fit the constants to them. Outside our DFT code they also relax the atoms, and they correct VASP's stress for its cutoff."}, "notes": ["VASP strained the relaxed crystal, in SCAN."], "caution": "Some of these results are doubtful; see the notes after them.", "values": {"bulk_modulus_in_GPa": 53, "shear_modulus_in_GPa": 25, "Young's_modulus_in_GPa": 65}, "structure": {"cell": {"a": 2.935, "c": 5.751}, "sites": [["Cd", "2c", "1/3", "2/3", 0.25]], "relaxed_in": "SCAN", "starting_structure": "a measured one from the Crystallography Open Database"}, "notes_on_the_results": {"notes": ["Elastic constants in GPa (atoms relaxed under strains of about 2%, x along a and y in the plane of a and b): C₁₁ = 136, C₁₂ = 50.4, C₁₃ = 36.8, C₃₃ = 43.7, C₄₄ = 17.2.", "A polycrystal, by Hill's mean: bulk modulus 52.8 GPa, shear modulus 24.9 GPa, Young's modulus 64.5 GPa, Poisson's ratio 0.30. The crystal is so anisotropic that the mean is only a rough guide, since Reuss's and Voigt's bounds put the bulk modulus between 43.0 and 62.6 GPa."]}, "run_times": {"this_calculation": ["The learned potential PET-OMat, finite-difference Hessian to precondition DFT's relaxation, 4 runs (2 atoms): 1 to 10 s each on 4 vCPUs (Intel Xeon), summing to 21 s.", "VASP, SCAN relaxation in a fixed cell for the elastic constants, 2 runs (2 atoms, 10,976 k-points, 1 step): 68 to 89 s each on 16 vCPUs.", "VASP, SCAN relaxation in a fixed cell for the elastic constants, 2 runs (2 atoms, 10,976 k-points): 12 min (3 steps) and 14 min (4 steps) on 32 vCPUs.", "Together these used 14 vCPU-hours."]}}